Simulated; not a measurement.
{"formula": "Ni3RuSi4", "space_group": "Pm", "property": "orbital make-up of the electronic states", "method": {"name": "r²SCAN, with Löwdin's projections of the states", "program": "our DFT code", "known_error": "In our tests on 61 crystals, our DFT code and VASP agreed within 0.05 eV on a centre and 1 point on a share nine times in ten, but another choice of orbitals often changes a share by 10 to 60% of itself, and typically moves a centre by 0.1 eV, or by 0.3 for an early metal's d and 0.7 for a metal's p."}, "notes": ["Our DFT code projects the states on free atoms' orbitals, made orthogonal by Löwdin's method, and our own script averages over energy, so counts and shares are approximate.", "A shell's centre is the mean energy of the middle 80% of its filled states, over all its element's atoms, and its marks are the means around their 10% and 90% points. Its count includes its share of the bonds, so a formally empty shell has one too.", "Energies are from the Fermi level, and states are counted down to −12 eV, or −17 for Si 3p. A shell may have gaps between its marks, so its centre is a mean and needn't be a level. Weight in a distant band can pull a mark far out, and the centre too.", "Densities of states are of both spins, and are converged to about 5%, except beside narrow peaks and in dips. Those at the Fermi level are averaged over about 0.1 eV, so beside a steep edge they take in its tail.", "The rest of the states lies in shells that aren't named, such as most elements' outer s, or in no orbital, as between the atoms. Most metals' empty p shells aren't projected on, so their neighbours' counts and shares take in part of that weight."], "values": {"filled_shells": {"Ni 3d": {"electrons_per_atom": 8.9, "centre_eV": -2.85, "lower_mark_eV": -4.6, "upper_mark_eV": -1.4}, "Ru 4d": {"electrons_per_atom": 7.6, "centre_eV": -3.39, "lower_mark_eV": -6.5, "upper_mark_eV": -1.3}, "Si 3p": {"electrons_per_atom": 2.8, "centre_eV": -4.68, "lower_mark_eV": -9.2, "upper_mark_eV": -1.6}}, "states_at_the_fermi_level_per_eV_per_atom": 0.2, "mean_states_per_eV_per_atom_in_ranges_from_the_fermi_level": {"−1.5 to 0 eV": 0.42, "−0.3 to 0 eV": 0.22, "0 to 0.3 eV": 0.21, "0 to 1.5 eV": 0.33}, "shares_at_the_fermi_level_percent": {"Ni 3d": 43, "Si 3p": 29, "Ru 4d": 15, "the rest": 13}, "states_at_the_fermi_level_per_eV_per_atom_of_its_element": {"Ni 3d": 0.23, "Ru 4d": 0.23, "Si 3p": 0.12}}, "structure": {"cell": {"a": 5.389, "b": 3.056, "c": 5.982, "beta": 89.87}, "sites": [["Ni", "1a", 0, 0, 0], ["Ni", "1a", 0.4945, 0, 0.1054], ["Ni", "1b", 0.5053, 0.5, 0.4893], ["Ru", "1b", 0.0048, 0.5, 0.6107], ["Si", "1a", 0.3228, 0, 0.7377], ["Si", "1a", 0.814, 0, 0.3542], ["Si", "1b", 0.1833, 0.5, 0.2323], ["Si", "1b", 0.6838, 0.5, 0.8737]], "relaxed_in": "r²SCAN", "starting_structure": "a calculated one, made by putting other elements into a structure from the Materials Project or the Crystallography Open Database and relaxing it with the learned potential PET-OMat"}, "ground_state": {"method": "r²SCAN", "program": "our DFT code", "energy_above_hull_meV_per_atom": 7, "magnetic_order": "none"}, "notes_on_the_results": {"notes": ["Within 1.5 eV of the Fermi level the density of states, per eV and atom and averaged over about 0.1 eV, is highest (0.92) at the lower end of that range. Within 1.5 eV of the Fermi level it is lowest (0.20) at the Fermi level."]}, "run_times": {"this_property": ["Our DFT code, r²SCAN single point with density of states (8 atoms, 504 k-points, 2,772-point k-mesh for the density of states): 44 s on 16 vCPUs (AMD EPYC)."]}}